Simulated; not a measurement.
{"formula": "YRu2Ge2", "space_group": "I4/mmm", "property": "shifts of the vibrations at Γ with pressure", "method": {"name": "harmonic modes at Γ, from force constants by perturbation theory in r²SCAN, in cells with 2% less and more volume, with the shape and atoms relaxed", "program": "The DFT code, with our own scripts for the modes and their slopes", "known_error": "In our only test on a metal, Sb, the slope was nearly twice the measured one, while in 14 insulators without moments, half of 62 measured slopes, all under 10 cm⁻¹ per GPa, were met within 0.4."}, "notes": ["A Grüneisen parameter is −d ln ν/d ln V, and a slope is that times the frequency over the bulk modulus, both at zero pressure and 0 K.", "In our tests, two codes' Grüneisen parameters differed by up to 0.15 for lines above 170 cm⁻¹, and mostly by up to 0.4 for those from 90 to 150, and none under 90 was compared. For a line near 90 cm⁻¹ that pressure softens fast, they were −5.9 and −4.4.", "In our tests on 20 non-magnetic metals in r²SCAN, 1.5 times the k-points along each axis changed the highest line's Grüneisen parameter by 3% or less in 18, and by 10 and 14% in the other two.", "The k-points can move a metal's low modes far: in our tests a denser mesh raised one by half in one metal, and made a large imaginary one real in another."], "caution": "Some of these results are doubtful; see the notes after them.", "values": {"highest_mode_slope_cm-1_per_GPa": 2.7, "highest_mode_gruneisen_parameter": 1.36, "least_gruneisen_parameter_of_modes_from_50_cm-1": 0.5, "modes": [{"frequency_cm-1": 109, "symmetry": "A2u", "allowed_in": "infrared", "gruneisen_parameter": 3.4, "slope_cm-1_per_GPa": 2.6, "kinetic_energy_and_motion": "Y 80%"}, {"frequency_cm-1": 121, "symmetry": "Eu", "allowed_in": "infrared", "gruneisen_parameter": 2.8, "slope_cm-1_per_GPa": 2.3, "kinetic_energy_and_motion": "Y 79%, Ru 16%"}, {"frequency_cm-1": 143, "symmetry": "Eg", "allowed_in": "Raman", "gruneisen_parameter": 0.5, "slope_cm-1_per_GPa": 0.5, "kinetic_energy_and_motion": "Ge 54%, Ru 46%"}, {"frequency_cm-1": 166, "symmetry": "B1g", "allowed_in": "Raman", "gruneisen_parameter": 1.5, "slope_cm-1_per_GPa": 1.8, "kinetic_energy_and_motion": "Ru 100%"}, {"frequency_cm-1": 247, "symmetry": "A2u", "allowed_in": "infrared", "gruneisen_parameter": 1.27, "slope_cm-1_per_GPa": 2.1, "kinetic_energy_and_motion": "Ge 58%, Ru 42%; stretches Ru–Ge"}, {"frequency_cm-1": 250, "symmetry": "A1g", "allowed_in": "Raman", "gruneisen_parameter": 2.35, "slope_cm-1_per_GPa": 4.0, "kinetic_energy_and_motion": "Ge 100%; stretches Ge–Ge"}, {"frequency_cm-1": 275, "symmetry": "Eu", "allowed_in": "infrared", "gruneisen_parameter": 1.36, "slope_cm-1_per_GPa": 2.6, "kinetic_energy_and_motion": "Ge 62%, Ru 38%; stretches Ru–Ge"}, {"frequency_cm-1": 294, "symmetry": "Eg", "allowed_in": "Raman", "gruneisen_parameter": 1.36, "slope_cm-1_per_GPa": 2.7, "kinetic_energy_and_motion": "Ru 54%, Ge 46%; stretches Ru–Ge"}], "bulk_modulus_GPa": 146, "percent_change_of_axes_for_1_percent_of_volume": {"a": 0.3, "c": 0.4}}, "structure": {"cell": {"a": 4.242, "c": 9.803}, "sites": [["Y", "2a", 0, 0, 0], ["Ru", "4d", 0, 0.5, 0.25], ["Ge", "4e", 0, 0, 0.3687]], "relaxed_in": "r²SCAN", "starting_structure": "a measured one from the Crystallography Open Database"}, "ground_state": {"method": "r²SCAN", "program": "dft", "energy_above_hull_meV_per_atom": 0, "magnetic_order": "none"}, "notes_on_the_results": {"notes": ["If it's really a metal, free electrons largely hide the infrared lines.", "A separate calculation of its harmonic spectrum, by frozen waves, found no imaginary mode at its own wavevectors."]}, "run_times": {"this_property": ["r²SCAN relaxation in a fixed cell, 5 runs (5 atoms, 972 k-points): from 10 s (1 step) to 18 s (3 steps) on 4 vCPUs (AMD EPYC), summing to 76 s.", "r²SCAN DFPT Γ-point phonons with their ground state, 3 runs (5 atoms, 972 k-points): 1.8 to 2.0 min each on 16 vCPUs (AMD EPYC), summing to 5.7 min.", "Together these used 96 vCPU-minutes."]}}